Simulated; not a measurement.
{"formula": "YZn3N3", "space_group": "P6_3/mmc", "property": "point defect", "of": {"defect": "Li on Zn's site", "site": ["Zn", "4f", "1/3", "2/3", 0.6329]}, "method": {"name": "r²SCAN supercell at one k-point, searched from several starting structures in PBEsol, corrected for its size, and set against HSE06's band edges", "program": "VASP 6.6.1, with our DFT code for the band edges and the permittivity, and pydefect 0.10.1 for the correction", "known_error": "Twenty-four acceptors' levels were 0.26 eV from measured ones on average, and mostly too deep; formation energies were 0.5 eV off for Schottky and Frenkel pairs, nearly all in halides, and a like calculation of neutral oxygen vacancies was 0.8 eV off."}, "notes": ["Charges from +1 to −1 were calculated, in a supercell of 126 atoms whose images lie 10.2 Å apart. There, at one mean-value k-point, away from Γ, VASP relaxed nine defect structures with PBEsol, and then, with r²SCAN, the best at each charge that the defect held. A relaxation stops, often at its first step in the second functional, once it is predicted to gain under 4 meV more in the first or 8 meV in the second, and that gain is counted. One that runs out of steps may have up to 50 meV left. The size correction (after Kumagai and Oba) uses a static permittivity of 21 to 22 by axis. Of two sites it is on the one that is lowest at a charge of −1, by 0.57 eV in PBEsol. Its other charges were started only there, and on another site its levels may differ.", "Only the nearest neighbours are listed, so longer bonds may be left out."], "caution": "Some of these results are doubtful; see the notes after them.", "structure": {"cell": {"a": 3.4, "c": 17.219}, "sites": [["Y", "2a", 0, 0, 0], ["Zn", "2c", "1/3", "2/3", 0.25], ["Zn", "4f", "1/3", "2/3", 0.6329], ["N", "2d", "1/3", "2/3", 0.75], ["N", "4f", "1/3", "2/3", 0.0802]], "relaxed_in": "r²SCAN", "starting_structure": "a guess, made by putting other elements into a structure that a learned potential had relaxed, and scaling its cell"}, "values": {"host_band_gap_eV": 1.84, "stable_charges": [0, -1], "transition_levels": [{"charges": "0/-1", "above_valence_band_eV": 0.03, "below_conduction_band_eV": 1.82, "kind": "shallow acceptor"}], "formation_energy_with_fermi_level_at_valence_band_top_eV": {"0": 1.21, "-1": 1.24}, "formation_energy_with_fermi_level_in_mid_gap_eV": 0.31, "growth_for_these_energies": {"chemical_potentials_from_elements_at_0_K_eV": {"Li": -0.95, "Zn": 0.0}, "in_equilibrium_with": ["elemental Zn", "solid Y₂Zn₃N₄ from our own calculations", "solid LiZnN from the Materials Project"]}}, "ground_state": {"method": "r²SCAN", "program": "our DFT code", "energy_above_hull_meV_per_atom": 0, "magnetic_order": "none"}, "notes_on_the_results": {"notes": ["Aligned by the mean electrostatic potential, HSE06's valence-band top lies 0.68 eV below r²SCAN's, and its conduction-band bottom 0.18 eV above r²SCAN's, whose gap is 0.98 eV with the supercell's settings. Unless it is said below, a deep level stays put while those edges move, so its depth changes by that edge's shift.", "The level (0/−1) is shallow: no deeper state of its hole was found by a search that began in PBEsol, and a hydrogen-like model with a calculated band mass of 0.84 free-electron masses binds it by roughly 0.026 eV.", "At a charge of −1, it has 4 N at 2.01 to 2.25 Å, where Zn had 4 N at 2.02 to 2.16 Å.", "By these energies the crystal can't form from N₂ at 1000 K and 1 bar (−1.03 eV for N), so the growth that needs the least of that gas is taken, whether or not it is the best.", "With the Fermi level at the valence-band top, the formation energy is 1.72 eV at a charge of +1. By these runs that charge is never stable, and in a larger cell the defect may not keep it.", "With the Fermi level less than 0.61 eV below the conduction-band bottom its energy is below zero, so it would form until it had pushed the Fermi level back.", "The remaining notes are on the crystal's structure and ground state.", "At its size, the gap in r²SCAN is typically 20 to 40% too narrow, by our tests, and can be under half the real one."]}, "run_times": {"this_property": ["Our DFT code, r²SCAN single point (14 atoms, 98 k-points): 8 s on 4 vCPUs (AMD EPYC).", "Our DFT code, HSE06 single point (14 atoms, 128 k-points): 29 s on 16 vCPUs (AMD EPYC).", "Our DFT code, r²SCAN single point with band energies (14 atoms, 162 k-points, bands at 4 k-points): 10 s on 4 vCPUs (AMD EPYC).", "Our DFT code, r²SCAN DFPT Γ-point phonons, permittivity and Born charges with their ground state (14 atoms, 162 k-points, 507-point k-mesh for the density and further k-points of its own for the field's response): 88 s on 16 vCPUs (AMD EPYC).", "pydefect, finite-size charge corrections, 11 runs: 2 to 3 s each on 4 vCPUs, summing to 28 s.", "Its runs, timed or not, include those on the perfect crystal, and any on an element, but not those behind its hull of competing phases."]}}